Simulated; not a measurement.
{"formula": "C13H15Cl2NO", "space_group": "P2_1", "property": "orbital make-up of the electronic states", "method": {"name": "r²SCAN+rVV10, with Löwdin's projections of the states", "program": "our DFT code", "known_error": "In our tests on 61 crystals, our DFT code and VASP agreed within 0.05 eV on a centre and 1 point on a share nine times in ten, but another choice of orbitals often changes a share by 10 to 60% of itself, and typically moves a centre by 0.1 eV, or by 0.3 for an early metal's d and 0.7 for a metal's p."}, "notes": ["Our DFT code projects the states on free atoms' orbitals, made orthogonal by Löwdin's method, and our own script averages over energy, so counts and shares are approximate.", "A shell's centre is the mean energy of the middle 80% of its filled states, over all its element's atoms, and its marks are the means around their 10% and 90% points. Its count includes its share of the bonds, so a formally empty shell has one too.", "What a shell has below the lowest energy that is counted, as in the 2s bands of N, O and F, is left out, so its count can be short.", "Energies are from the valence-band top, and states are counted down to −12 eV. A shell may have gaps between its marks, so its centre is a mean and needn't be a level. Weight in a distant band can pull a mark far out, and the centre too.", "The shares of the highest filled and the lowest empty state are means over any states that are degenerate with them. Those within 0.3 eV can differ, since a flatter band nearby can outweigh that state.", "The rest of the states lies in shells that aren't named, such as most elements' outer s, or in no orbital, as between the atoms.", "The remaining notes are on the crystal's structure and ground state.", "In a crystal of molecules, the gap in r²SCAN+rVV10 was typically 35 to 45% narrower than by G₀W₀ in our tests."], "structure": {"cell": {"a": 8.294, "b": 5.119, "c": 14.743, "beta": 100.35}, "sites": [["C", "2a", -0.0004, 0, 0.3309], ["C", "2a", 0.152, 0.7793, 0.9081], ["C", "2a", 0.1491, 0.7428, 1.0013], ["C", "2a", 0.1638, 0.0712, 0.3886], ["C", "2a", 0.182, 0.9763, 0.4869], ["C", "2a", 0.2469, 0.6171, 0.8627], ["C", "2a", 0.2542, 0.3156, 0.3674], ["C", "2a", 0.24, 0.5424, 0.0498], ["C", "2a", 0.2571, 0.6579, 0.7621], ["C", "2a", 0.3081, 0.0545, 0.3398], ["C", "2a", 0.3399, 0.4203, 0.9125], ["C", "2a", 0.336, 0.3816, 1.0053], ["C", "2a", 0.3652, 0.8901, 0.7486], ["H", "2a", 0.0581, 0.8856, 0.6912], ["H", "2a", 0.0737, 0.869, 0.0355], ["H", "2a", 0.0803, 0.9357, 0.8708], ["H", "2a", 0.0951, 0.0753, 0.5228], ["H", "2a", 0.1599, 0.7662, 0.4882], ["H", "2a", 0.1979, 0.4452, 0.3126], ["H", "2a", 0.2345, 0.5093, 0.1217], ["H", "2a", 0.3049, 0.0142, 0.5248], ["H", "2a", 0.3074, 0.4806, 0.737], ["H", "2a", 0.3055, 0.0707, 0.7635], ["H", "2a", 0.332, 0.4113, 0.4246], ["H", "2a", 0.3855, 0.8984, 0.6776], ["H", "2a", 0.4169, 0.2958, 0.8787], ["H", "2a", 0.407, 0.2244, 0.0421], ["H", "2a", 0.4834, 0.8751, 0.7945], ["O", "2a", 0.0404, 0.2678, 0.6788], ["N", "2a", 0.0959, 0.6985, 0.7046], ["Cl", "2a", 0.2737, 0.9728, 0.222], ["Cl", "2a", 0.4947, 0.9219, 0.3985]], "relaxed_in": "r²SCAN+rVV10", "starting_structure": "a measured one from the Crystallography Open Database"}, "values": {"filled_shells": {"C 2p": {"electrons_per_atom": 2.8, "centre_eV": -4.43, "lower_mark_eV": -8.7, "upper_mark_eV": -0.8}, "H 1s": {"electrons_per_atom": 0.7, "centre_eV": -5.28, "lower_mark_eV": -9.8, "upper_mark_eV": -2.4}, "O 2p": {"electrons_per_atom": 4.7, "centre_eV": -2.85, "lower_mark_eV": -6.5, "upper_mark_eV": -0.7}, "N 2p": {"electrons_per_atom": 3.8, "centre_eV": -5.27, "lower_mark_eV": -10.0, "upper_mark_eV": -0.7}, "Cl 3p": {"electrons_per_atom": 5.1, "centre_eV": -3.17, "lower_mark_eV": -7.0, "upper_mark_eV": -1.5}}, "shares_within_0.3_eV_of_the_valence_band_top_percent": {"C 2p": 92, "N 2p": 3, "O 2p": 2, "H 1s": 1, "Cl 3p": 1, "the rest": 1}, "shares_within_0.3_eV_of_the_conduction_band_bottom_percent": {"C 2p": 31, "Cl 3p": 26, "O 2p": 3, "N 2p": 3, "H 1s": 3, "the rest": 34}, "shares_of_the_highest_filled_state_percent": {"C 2p": 98, "N 2p": 1, "O 2p": 1}, "shares_of_the_lowest_empty_state_percent": {"C 2p": 33, "Cl 3p": 23, "O 2p": 4, "H 1s": 4, "N 2p": 3, "the rest": 33}}, "ground_state": {"method": "r²SCAN+rVV10", "program": "our DFT code", "energy_above_hull_meV_per_atom": 219, "magnetic_order": "none"}, "notes_on_the_results": {"notes": ["The remaining notes are on the crystal's structure and ground state.", "Its volume ends 8% smaller than in the measured structure from which it began. The calculation leaves out thermal and zero-point expansion."]}, "run_times": {"this_property": ["Our DFT code, r²SCAN+rVV10 single point with density of states (64 atoms, 45 k-points, 308-point k-mesh for the density of states): 2.3 min on 16 vCPUs (AMD EPYC)."]}}